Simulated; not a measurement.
{"formula": "HgCdBr4", "space_group": "P-4m2", "property": "spin–orbit splittings at the band edges", "method": {"name": "r²SCAN with spin–orbit coupling", "program": "dft", "known_error": "In our tests on 11 semiconductors with no atom heavier than tellurium, r²SCAN's split-off energies were typically 5% under the measured ones (in Carrier and Wei, arXiv:cond-mat/0403409), while its gaps are usually too narrow, and its spin splittings have had only one test against measurement (Sakano et al., arXiv:1205.3005)."}, "notes": ["The bands, and so the gap, were made self-consistent with spin–orbit coupling, with no atom moved.", "Coordinates of k are in the reciprocal axes of the conventional cell.", "The remaining notes are on the crystal's structure and ground state.", "The gap of a halide in r²SCAN+rVV10 is typically 25 to 35% too narrow, by our tests.", "With spin–orbit coupling a gap in r²SCAN+rVV10 is usually too narrow, so it needn't be nearer the real one than the gap without."], "caution": "Some of these results are doubtful; see the notes after them.", "structure": {"cell": {"a": 4.162, "c": 11.249}, "sites": [["Hg", "1a", 0, 0, 0], ["Cd", "1c", 0.5, 0.5, 0.5], ["Br", "2g", 0, 0.5, 0.1449], ["Br", "2g", 0, 0.5, 0.6406]], "relaxed_in": "r²SCAN+rVV10", "starting_structure": "a calculated one from the Open Quantum Materials Database"}, "values": {"r²SCAN_gap_without_the_coupling_eV": 2.15, "r²SCAN_gap_with_the_coupling_eV": 2.02, "valence_top_at": "near k = (0.01, 0, 0)", "conduction_bottom_at": "Γ", "valence_spin_splitting_meV": 5, "valence_spin_splitting_coefficient_α_eV_Å": 0.17, "conduction_spin_splitting_meV": 0, "conduction_spin_splitting_coefficient_α_eV_Å": 0.08}, "ground_state": {"method": "r²SCAN+rVV10", "program": "dft", "energy_above_hull_meV_per_atom": 66, "magnetic_order": "none"}, "notes_on_the_results": {"notes": ["Without the coupling, the valence edge at Γ has three levels within 342 meV. With it, the second pair of levels there lies 143 meV lower than the first, and the third 578 meV lower. The closest fit to one threefold level has a split-off energy of 394 meV. That doesn't count as a value, since levels so far apart may be unrelated, and fit by chance.", "Without the coupling, the conduction edge isn't a threefold level that lies clear of the other bands, so it gets no split-off energy.", "Spins at the valence edge: the band's two branches lie 5.4 meV apart. The edge lies 0.016 Å⁻¹ from Γ, where time reversal makes them meet, and 1.1 meV higher than the band there. Near Γ they part by 2αk, with a linear coefficient α of 0.17 eV Å across [0 0 1] and next to nothing along it. The two branches carry next to no spin.", "Spins at the conduction edge: the band's two branches lie within 1 meV of each other. Near Γ they part by 2αk, with a linear coefficient α of 0.08 eV Å across [0 0 1] and next to nothing along it. The spins turn the opposite way to k as k goes round the point, in Dresselhaus's pattern. Their component along any one axis makes up at most 50% of their squared length, with each direction of k weighted by its splitting squared. Rashba's pattern makes up 0% of the spins' squared length, with the same weights."]}, "run_times": {"this_property": ["r²SCAN single point, 2 runs (6 atoms): 10 s (50 k-points) and 12 s (196 k-points) on 4 vCPUs (Intel Xeon).", "r²SCAN single point with band energies, 2 runs (6 atoms, 50 k-points): 7 s (bands at 3 k-points) and 11 s (bands at 40 k-points) on 4 vCPUs (Intel Xeon).", "r²SCAN+SOC single point with band energies (6 atoms, 50 k-points, with a search for the band edges over many further k-points): 17 s on 16 vCPUs (Intel Xeon).", "Together these used 7.2 vCPU-minutes."]}}